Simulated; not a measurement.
{"formula": "HgIn2Te4", "space_group": "I-4", "property": "spin–orbit splittings at the band edges", "method": {"name": "r²SCAN with spin–orbit coupling", "program": "dft", "known_error": "In our tests on 11 semiconductors with no atom heavier than tellurium, r²SCAN's split-off energies were typically 5% under the measured ones (in Carrier and Wei, arXiv:cond-mat/0403409), while its gaps are usually too narrow, and its spin splittings have had only one test against measurement (Sakano et al., arXiv:1205.3005)."}, "notes": ["The bands, and so the gap, were made self-consistent with spin–orbit coupling, with no atom moved.", "The remaining notes are on the crystal's structure and ground state.", "Without spin–orbit coupling, a narrow gap in r²SCAN+rVV10 of a compound of Sb, Te, Hg or Tl can be too wide as well as too narrow.", "With spin–orbit coupling a gap in r²SCAN+rVV10 is usually too narrow, so it needn't be nearer the real one than the gap without."], "values": {"r²SCAN_gap_without_the_coupling_eV": 0.99, "r²SCAN_gap_with_the_coupling_eV": 0.73, "valence_top_at": "Γ", "conduction_bottom_at": "Γ", "valence_split_off_energy_eV": 0.8, "valence_spin_splitting_meV": 0, "valence_spin_splitting_coefficient_α_eV_Å": 0.17, "conduction_spin_splitting_meV": 0, "conduction_spin_splitting_coefficient_α_eV_Å": 0.26}, "measured": ["Measured: band gap 0.86 eV (defect chalcopyrite (uncertain), 298 K).", "Measured: band gap 0.86 eV (defect chalcopyrite, 298 K, structure assignment uncertain).", "Measured: band gap 0.86 eV."], "structure": {"cell": {"a": 6.284, "c": 12.457}, "sites": [["Hg", "2a", 0, 0, 0], ["In", "2b", 0, 0, 0.5], ["In", "2c", 0, 0.5, 0.25], ["Te", "8g", 0.2221, 0.2732, 0.6383]], "relaxed_in": "r²SCAN+rVV10", "starting_structure": "a measured one from the Crystallography Open Database"}, "ground_state": {"method": "r²SCAN+rVV10", "program": "dft", "energy_above_hull_meV_per_atom": 0, "magnetic_order": "none"}, "notes_on_the_results": {"notes": ["Without the coupling, the valence edge at Γ has three levels within 199 meV. With it, the second pair of levels there lies 135 meV lower than the first, and the third 887 meV lower. That fits one threefold level which the crystal field has split, with a split-off energy of 802 meV, though the levels' orbitals weren't examined.", "Without the coupling, the conduction edge isn't a threefold level that lies clear of the other bands, so it gets no split-off energy.", "Spins at the valence edge: the band's two branches lie within 1 meV of each other. Near Γ they part by 2αk, with a linear coefficient α of 0.17 eV Å across [0 0 1] and next to nothing along it. The two branches carry next to no spin.", "Spins at the conduction edge: the band's two branches lie within 1 meV of each other. Near Γ they part by 2αk, with a linear coefficient α of 0.26 eV Å across [0 0 1] and next to nothing along it. The spins turn the opposite way to k as k goes round the point, in Dresselhaus's pattern. Their component along any one axis makes up at most 50% of their squared length, with each direction of k weighted by its splitting squared. Rashba's pattern makes up 0% of the spins' squared length, with the same weights."]}, "run_times": {"this_property": ["r²SCAN single point, 2 runs (7 atoms): 13 s (36 k-points) and 23 s (144 k-points) on 4 vCPUs (AMD EPYC).", "r²SCAN single point with band energies, 2 runs (7 atoms, 5×5×5 k-mesh): 10 s (bands at 3 k-points) and 47 s (bands at 80 k-points) on 4 vCPUs (AMD EPYC).", "r²SCAN+SOC single point with band energies (7 atoms, 75 k-points, with a search for the band edges over many further k-points): 23 s on 16 vCPUs (AMD EPYC).", "Together these used 12 vCPU-minutes."]}}